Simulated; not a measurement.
{"formula": "InGa4Al", "space_group": "C2/m", "property": "electric field gradients and quadrupole couplings", "method": {"name": "r²SCAN", "program": "dft", "known_error": "In our tests on 74 crystals, 83 quadrupole couplings of various elements lay typically 10% from the measured ones, and within 25% four times in five, though small ones can be far off."}, "notes": ["The gradients are for atoms at rest. Vzz is the tensor's principal value of largest size. A coupling is the size of eQVzz/h, for the isotope's tabulated quadrupole moment Q (Stone, IAEA, INDC(NDS)-0833, 2021). A site's number counts its element's sites in the structure's order.", "Spin–orbit coupling is left out, which can move the gradients at and beside In. In our tests it moved some heavy elements' by next to nothing, and Bi's in Bi₂Se₃ by over half."], "caution": "Some of these results are doubtful; see the notes after them.", "structure": {"cell": {"a": 12.581, "b": 9.331, "c": 4.261, "beta": 96.8}, "sites": [["In", "4i", 0.1206, 0, -0.0424], ["Ga", "4g", 0, 0.2619, 0], ["Ga", "4i", 0.2609, 0, 0.4974], ["Ga", "8j", 0.1325, 0.2554, 0.5231], ["Al", "4i", 0.385, 0, 0.03]], "relaxed_in": "r²SCAN", "starting_structure": "a calculated one from the Alexandria database"}, "values": {"sites": {"In": {"Vzz_1e21_V_per_m2": 2.3, "asymmetry": 0.29, "isotope": "115In", "quadrupole_coupling_size_MHz": 42.9, "highest_NQR_line_MHz": 7.09}, "Ga1": {"Vzz_1e21_V_per_m2": -3.43, "asymmetry": 0.52, "isotope": "69Ga", "quadrupole_coupling_size_MHz": 14.2, "highest_NQR_line_MHz": 7.4}, "Ga2": {"Vzz_1e21_V_per_m2": -5.24, "asymmetry": 0.44, "isotope": "69Ga", "quadrupole_coupling_size_MHz": 21.6, "highest_NQR_line_MHz": 11.2}, "Ga3": {"Vzz_1e21_V_per_m2": 1.88, "asymmetry": 0.89, "isotope": "69Ga", "quadrupole_coupling_size_MHz": 7.77, "highest_NQR_line_MHz": 4.37}, "Al": {"Vzz_1e21_V_per_m2": 0.29, "asymmetry": 0.99, "isotope": "27Al", "quadrupole_coupling_size_MHz": 1.04, "highest_NQR_line_MHz": 0.276}}}, "ground_state": {"method": "r²SCAN", "program": "dft", "energy_above_hull_meV_per_atom": 80, "magnetic_order": "none"}, "notes_on_the_results": {"notes": ["At Al, a coarser mesh of k-points changes the gradient by 11%.", "By Löwdin's projections, Al's p orbital along the axis of Vzz holds 0.58 electrons, and the two across it 0.58 each on average. These counts move charge from anions to cations, so they compare only between sites with like neighbours, and to about 0.03 electron. In our tests an imbalance of under 0.2 electron followed the gradient poorly.", "At In, Ga1, Ga2 and Ga3, a coarser mesh of k-points may change the gradient by up to a quarter, or by 0.04 × 10²¹ V/m² where it is small.", "Where the asymmetry is near 1, Vzz's sign and axis say little.", "The remaining notes are on the crystal's structure and ground state.", "The crystal's relaxation moved far from the starting structure."]}, "run_times": {"this_property": ["r²SCAN single point with electric field gradients, 2 runs (12 atoms): 17 s (384 k-points) and 29 s (768 k-points) on 16 vCPUs (Intel Xeon).", "r²SCAN single point (12 atoms, 384 k-points): 26 s on 16 vCPUs (Intel Xeon).", "Together these used 19 vCPU-minutes."]}}